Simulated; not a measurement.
{"material": "amorphous Sr₀.₇Hf₀.₃O₁.₃ on Si", "family": "amorphous insulators on silicon, germanium and other cubic channels", "design": {"channel": "Si", "host": "Sr", "guest": "Hf", "share": 0.3, "nitrogen": 0}, "what": "one cell of amorphous Sr₀.₇Hf₀.₃O₁.₃", "formula": "Hf13Sr30O56", "method": "Quenched from the melt with the learned potential PET-MAD, which also gave the vibrations, and relaxed with its cell in r²SCAN (our DFT code). The gap with vibrations is from one snapshot, so its difference from the gap at rest is noisy. A gap is at Γ. It passes over one filled level for every 20 anions, and up to as many empty ones that are spread over fewer than ten atoms. Our DFT code is version 0.2.0, and VASP is version 6.6.1, in our patched build r10. PET-MAD gives forces in two ways, as the gradient of its energy and by a quicker direct prediction, which needn't agree with it. This cell was quenched with the gradient, and the glasses in the method's own check against measurements with the direct forces. The optical permittivity is from r²SCAN in VASP.", "check_against_measurements": {"summary": "This method failed its check, against internal photoemission from one group on 12 channels and photoemission from seven groups on silicon. Between channels, a change in the insulator's conduction edge over the channel's valence edge was 0.68 eV off (root mean square), where 0.5 was allowed and predicting no change gives 0.70. A change of insulator was 0.69 eV off for electrons, against 0.64, and 0.87 for holes, against 0.92. Without silica, both were about twice as far off as predicting no change. Against internal photoemission, the conduction edges of insulators other than silica lay 0.5 eV too low on silicon, on average, and 0.5 eV too high on germanium. Barriers for holes were 0.7 eV too high on average, and Al₂O₃'s and HfO₂'s on silicon 0.9 to 2.3 eV too high. Nine of the alloy channels weren't compared, SiGe among them. The channel's gap, which the barrier for electrons subtracts, is unchecked, as are the density, the permittivity and the bonds.", "properties": {}}, "caveats": ["By our own rule, a cell is partly crystallised if its cations' strongest Bragg peak is over half a perfect crystal's. Glassy ones have 0.15 to 0.4 of it, and some lie between.", "The hybrid's gaps of these glasses can miss those of real films by about 2 eV either way. Silica's is 9.9 eV against a measured 8.9 (Afanas'ev and Stesmans, 2000)."], "quench_ps": 13.8, "partly_crystallised": false, "density_g_cm3": 5.588, "optical_permittivity_zz": 3.356, "gap_ev": {"r2scan": 3.396, "hse06": 4.319, "dielectric_dependent_pbe0": 5.464, "dielectric_dependent_pbe0_with_vibrations": 5.051}, "cations": {"Hf": {"anions_around": 5.462, "median_bond_angstrom": 2.056}, "Sr": {"anions_around": 5.7, "median_bond_angstrom": 2.549}}, "largest_force_left_ev_angstrom": 0.034, "structure_from_learned_potential": {"lattice_angstrom": [[12.083, 0.0, 0.0], [0.0, 12.083, 0.0], [0.0, 0.0, 12.083]], "sites_fractional": [["Sr", 0.7794, 0.9646, 0.5485], ["Sr", 0.2169, 0.3462, 0.6702], ["O", 0.5852, 0.0374, 0.4869], ["Hf", 0.2631, 0.1214, 0.0041], ["Hf", 0.606, 0.9419, 0.3331], ["O", 0.0455, 0.7003, 0.6239], ["Sr", 0.7177, 0.2051, 0.9155], ["Hf", 0.9081, 0.6754, 0.985], ["O", 0.5877, 0.8178, 0.4452], ["O", 0.881, 0.9803, 0.7308], ["Sr", 0.7702, 0.9745, 0.1128], ["O", 0.0752, 0.7, 0.3768], ["Sr", 0.0011, 0.1326, 0.7751], ["Hf", 0.3355, 0.9549, 0.2736], ["O", 0.9643, 0.9031, 0.5043], ["O", 0.8708, 0.5446, 0.6086], ["O", 0.8019, 0.5893, 0.0727], ["Sr", 0.0403, 0.3985, 0.9405], ["O", 0.2159, 0.438, 0.8501], ["O", 0.841, 0.6827, 0.3928], ["Hf", 0.4623, 0.7362, 0.7797], ["Sr", 0.2829, 0.3202, 0.2286], ["Sr", 0.9187, 0.3551, 0.5372], ["O", 0.2718, 0.9984, 0.1097], ["O", 0.5323, 0.3268, 0.5099], ["O", 0.4136, 0.041, 0.6492], ["O", 0.9935, 0.9973, 0.1487], ["O", 0.3736, 0.8105, 0.2053], ["Sr", 0.184, 0.6227, 0.78], ["O", 0.1662, 0.9195, 0.3031], ["Sr", 0.4197, 0.1845, 0.4309], ["O", 0.912, 0.2456, 0.8996], ["Hf", 0.9684, 0.6375, 0.4859], ["O", 0.288, 0.3679, 0.4438], ["Hf", 0.5906, 0.4132, 0.3739], ["Sr", 0.9618, 0.8606, 0.3147], ["Sr", 0.7408, 0.4, 0.1351], ["Sr", 0.058, 0.8928, 0.9927], ["O", 0.7871, 0.6611, 0.8464], ["Sr", 0.67, 0.2117, 0.5718], ["O", 0.8558, 0.8288, 0.0069], ["O", 0.32, 0.7634, 0.8568], ["Sr", 0.6367, 0.5709, 0.9297], ["Sr", 0.7284, 0.868, 0.8381], ["Hf", 0.464, 0.1381, 0.77], ["Sr", 0.487, 0.8952, 0.0394], ["O", 0.6078, 0.3706, 0.9803], ["O", 0.031, 0.4898, 0.4394], ["O", 0.8513, 0.1547, 0.524], ["O", 0.3979, 0.2821, 0.744], ["O", 0.4862, 0.5753, 0.7719], ["O", 0.5568, 0.5509, 0.4698], ["O", 0.9881, 0.5686, 0.8642], ["O", 0.0366, 0.6932, 0.0919], ["O", 0.3593, 0.2532, 0.0411], ["O", 0.9433, 0.3874, 0.1194], ["Sr", 0.7289, 0.681, 0.2291], ["Hf", 0.9861, 0.8688, 0.6711], ["O", 0.583, 0.8302, 0.6806], ["O", 0.6407, 0.0166, 0.9768], ["Sr", 0.4776, 0.6793, 0.3303], ["O", 0.0013, 0.7811, 0.8224], ["O", 0.7506, 0.1885, 0.1349], ["O", 0.4954, 0.3087, 0.2807], ["Sr", 0.4021, 0.3973, 0.9088], ["Sr", 0.0522, 0.0941, 0.5093], ["Sr", 0.9479, 0.1996, 0.0844], ["O", 0.7648, 0.9791, 0.3285], ["O", 0.5594, 0.7616, 0.9091], ["Sr", 0.4339, 0.4729, 0.5995], ["O", 0.6225, 0.8425, 0.2014], ["O", 0.3805, 0.9158, 0.4296], ["O", 0.0207, 0.1551, 0.3229], ["O", 0.2703, 0.1192, 0.3084], ["O", 0.2293, 0.5337, 0.5977], ["O", 0.1899, 0.4964, 0.2555], ["O", 0.3709, 0.8056, 0.6383], ["Hf", 0.4844, 0.9079, 0.5653], ["Sr", 0.6885, 0.6747, 0.5527], ["O", 0.7427, 0.3525, 0.3864], ["O", 0.6105, 0.529, 0.247], ["Sr", 0.8217, 0.1755, 0.3273], ["O", 0.148, 0.0607, 0.9002], ["Sr", 0.5408, 0.1957, 0.1225], ["O", 0.0577, 0.2524, 0.631], ["Sr", 0.2147, 0.7987, 0.4991], ["Hf", 0.9073, 0.6447, 0.7369], ["Sr", 0.2706, 0.9407, 0.7746], ["Hf", 0.1231, 0.0743, 0.2296], ["O", 0.3019, 0.6424, 0.3976], ["O", 0.3901, 0.0614, 0.8985], ["O", 0.1236, 0.9576, 0.6539], ["O", 0.8351, 0.7725, 0.6499], ["Hf", 0.2081, 0.5095, 0.4292], ["O", 0.1489, 0.1923, 0.1108], ["O", 0.6208, 0.1574, 0.7509], ["Sr", 0.2073, 0.6995, 0.2166], ["Sr", 0.9979, 0.5269, 0.2309], ["O", 0.4902, 0.0334, 0.2497]]}, "structure_after_r2scan": {"lattice_angstrom": [[12.179, 0.1, 0.273], [0.1, 11.911, 0.059], [0.273, 0.059, 11.979]], "sites_fractional": [["Sr", 0.7567, 0.0388, 0.5828], ["Sr", 0.249, 0.3403, 0.6517], ["O", 0.5655, 0.0307, 0.4912], ["Hf", 0.2669, 0.1199, 0.0074], ["Hf", 0.6075, 0.9469, 0.3426], ["O", 0.0281, 0.7048, 0.6211], ["Sr", 0.7368, 0.1789, 0.8929], ["Hf", 0.9108, 0.6718, 0.9906], ["O", 0.5771, 0.8144, 0.4463], ["O", 0.8742, 0.9943, 0.7583], ["Sr", 0.7661, 0.9713, 0.1196], ["O", 0.0832, 0.6899, 0.3841], ["Sr", 0.0249, 0.1238, 0.7729], ["Hf", 0.3302, 0.961, 0.2881], ["O", 0.9431, 0.9473, 0.525], ["O", 0.8668, 0.5408, 0.6161], ["O", 0.8192, 0.5842, 0.0979], ["Sr", 0.0586, 0.3904, 0.9337], ["O", 0.2301, 0.4297, 0.832], ["O", 0.8476, 0.6947, 0.4063], ["Hf", 0.4615, 0.7223, 0.7844], ["Sr", 0.2868, 0.3178, 0.2206], ["Sr", 0.9449, 0.3444, 0.5697], ["O", 0.2732, 0.0054, 0.1236], ["O", 0.5309, 0.3599, 0.4872], ["O", 0.4016, 0.0229, 0.663], ["O", 0.9974, 0.9948, 0.1554], ["O", 0.363, 0.8181, 0.2064], ["Sr", 0.1786, 0.6176, 0.777], ["O", 0.1591, 0.9251, 0.3205], ["Sr", 0.4352, 0.1954, 0.4246], ["O", 0.9232, 0.2505, 0.8827], ["Hf", 0.968, 0.6255, 0.4884], ["O", 0.2852, 0.3649, 0.4352], ["Hf", 0.5861, 0.427, 0.3325], ["Sr", 0.9473, 0.8805, 0.3422], ["Sr", 0.7648, 0.384, 0.1016], ["Sr", 0.051, 0.8855, 0.9948], ["O", 0.7832, 0.6492, 0.8688], ["Sr", 0.6373, 0.317, 0.636], ["O", 0.8555, 0.8263, 0.0167], ["O", 0.3142, 0.7469, 0.8594], ["Sr", 0.6303, 0.5727, 0.9797], ["Sr", 0.7202, 0.8573, 0.8474], ["Hf", 0.4763, 0.1119, 0.7719], ["Sr", 0.4825, 0.8955, 0.0467], ["O", 0.6179, 0.3515, 0.9546], ["O", 0.026, 0.4753, 0.4344], ["O", 0.7926, 0.2305, 0.5408], ["O", 0.4287, 0.2627, 0.7351], ["O", 0.4911, 0.5632, 0.7519], ["O", 0.5881, 0.574, 0.4255], ["O", 0.9891, 0.5595, 0.8629], ["O", 0.0447, 0.689, 0.0828], ["O", 0.3644, 0.2508, 0.0302], ["O", 0.9594, 0.3704, 0.1109], ["Sr", 0.7255, 0.6607, 0.2569], ["Hf", 0.9647, 0.8766, 0.6753], ["O", 0.5708, 0.8301, 0.692], ["O", 0.6352, 0.0162, 0.9783], ["Sr", 0.4774, 0.694, 0.3036], ["O", 0.9878, 0.7751, 0.8283], ["O", 0.7638, 0.1796, 0.121], ["O", 0.4943, 0.3066, 0.2628], ["Sr", 0.4164, 0.3944, 0.8887], ["Sr", 0.1184, 0.0731, 0.5006], ["Sr", 0.9571, 0.1829, 0.0652], ["O", 0.7603, 0.9966, 0.3352], ["O", 0.5481, 0.7472, 0.9204], ["Sr", 0.4252, 0.5391, 0.5526], ["O", 0.6272, 0.8371, 0.2126], ["O", 0.3594, 0.9106, 0.4447], ["O", 0.0138, 0.1435, 0.3418], ["O", 0.2615, 0.1226, 0.3248], ["O", 0.2132, 0.5386, 0.5862], ["O", 0.1887, 0.4973, 0.2456], ["O", 0.3758, 0.7673, 0.6337], ["Hf", 0.475, 0.8961, 0.5664], ["Sr", 0.6912, 0.6882, 0.556], ["O", 0.74, 0.3884, 0.3049], ["O", 0.5791, 0.5384, 0.1947], ["Sr", 0.8185, 0.1994, 0.3349], ["O", 0.1503, 0.0589, 0.9105], ["Sr", 0.5497, 0.1953, 0.1026], ["O", 0.0957, 0.2303, 0.6227], ["Sr", 0.2138, 0.774, 0.5112], ["Hf", 0.8996, 0.642, 0.7464], ["Sr", 0.2646, 0.9278, 0.785], ["Hf", 0.1183, 0.0751, 0.235], ["O", 0.3157, 0.6254, 0.3946], ["O", 0.3917, 0.0432, 0.9046], ["O", 0.119, 0.9391, 0.6643], ["O", 0.8212, 0.7777, 0.6733], ["Hf", 0.2014, 0.5042, 0.4163], ["O", 0.1509, 0.196, 0.1152], ["O", 0.632, 0.1294, 0.7312], ["Sr", 0.2001, 0.7039, 0.2127], ["Sr", 0.9928, 0.5138, 0.2246], ["O", 0.4872, 0.0325, 0.2599]]}, "run_times": ["r²SCAN and HSE06 on the channel's crystal in our DFT code (8 atoms): 26 s on 16 vCPUs (Intel Xeon).", "melt and quench of the insulator on the channel with PET-MAD, 10 runs (212 atoms): 420 to 1,665 s each on 16 vCPUs (AMD EPYC, Intel Xeon).", "r²SCAN relaxation of the stack in our DFT code, 10 runs (212 atoms): 144 to 443 s each on 16 vCPUs (AMD EPYC, Intel Xeon).", "melt, quench and vibrations of the glass with PET-MAD, on its energy's gradient, 6 runs (99 atoms): 1,680 to 2,573 s each on 4 vCPUs (Intel Xeon).", "r²SCAN relaxation of the glass in our DFT code, 6 runs (99 atoms): 107 to 550 s each on 16 vCPUs (AMD EPYC).", "levels of the glass in our DFT code, once with HSE06 and twice with dielectric-dependent PBE0, 6 runs (99 atoms): 433 to 685 s each on 16 vCPUs (AMD EPYC, Intel Xeon)."]}